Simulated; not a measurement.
{"formula": "La12Ni6P", "space_group": "Im-3", "property": "optical response and colour of a metal", "method": {"name": "r²SCAN", "program": "dft", "known_error": "In our tests on 21 metals, its reflectance near 633 nm missed the measured one by 4 percentage points in the median, but by 19 to 28 in copper, TiN and AuAl₂, and in an earlier test by 38 in VN."}, "notes": ["The spectrum is that of independent particles, without local fields or spin–orbit coupling. The free electrons' damping isn't calculated, but taken as 0.1 eV. The transitions between bands are smeared by 0.1 eV, and their lifetimes, which would smooth peaks and dips, are left out.", "A reflectance is a flat surface's at normal incidence, and the colour is that of its mirror reflection in daylight. They and ε are means over polarisations. The film is free-standing and has that mean ε, and the sunlight is AM1.5G. The sphere is far smaller than the wavelength, and a value for a range is a mean over photon energy. The dip is the lowest clear local minimum from 390 to 750 nm, and its place is only rough.", "r²SCAN misplaces the f levels of La, so the transitions from or to them are unreliable.", "The lowest plasmon is taken as the first energy at which ε₁ rises through zero with an ε₂ under 2, or under 5 if that zero is sharp. The strongest peak of energy loss can lie far higher. Over 8 eV ε₁ often grazes zero, so the plasmon can be many eV wide, and another zero could have counted. Its energy hasn't been tested against measurement."], "values": {"unscreened_plasma_energy_of_free_electrons_eV": 1.93, "lowest_plasmon_eV": 10.96, "interband_onset_eV": null, "reflectance_percent": {"450 nm": 51, "550 nm": 53, "633 nm": 55, "650 nm": 56}, "permittivity_at_633_nm": {"ε1": -3.8, "ε2": 16}, "dip_in_reflectance": {"wavelength_nm": 480, "reflectance_percent": 49}, "interband_ε2": {"0.5 eV": 90, "0.75 eV": 58, "1 eV": 43, "1.25 eV": 33, "1.5 eV": 24, "2 eV": 16, "3 eV": 13, "5 eV": 5.7}, "plasmonic_quality_−ε1/ε2_at_633_nm": 0.23, "colour_CIELAB": {"L*": 78, "a*": 2, "b*": 2, "C*": 3}, "sunlight_absorbed_by_an_opaque_piece_percent": 39, "daylight_through_a_10_nm_film_percent": 28, "absorption_of_a_small_sphere_in_water_um2_per_um3": {"400 to 700 nm": 18, "700 to 1350 nm": 5.2}, "mean_interband_ε2_from_800_to_2500_nm": 46}, "structure": {"cell": {"a": 10.118}, "sites": [["La", "24g", 0, 0.1794, 0.3089], ["Ni", "12e", 0.1268, 0, 0.5], ["P", "2a", 0, 0, 0]], "relaxed_in": "r²SCAN", "starting_structure": "a guess, made by putting other elements into a known structure and scaling its cell"}, "ground_state": {"method": "r²SCAN", "program": "dft", "energy_above_hull_meV_per_atom": 82, "magnetic_order": "none"}, "notes_on_the_results": {"notes": ["With the transitions between bands, the lowest plasmon lies at 10.96 eV, where the mean ε₁ rises through zero and ε₂, with the free electrons' part, is 0.84.", "The mean ε₂ of the transitions between bands is already over 1 at 0.3 eV, the lowest energy that is looked at, so no onset is given. A clear window, in which it stays under 1 just above the plasmon, is looked for only where the plasmon lies under 5 eV.", "The absorption of a small sphere of it in water has no strong, clear peak between 0.5 and 5 eV, but rises to 94 μm² per μm³ by 5 eV. The sphere's plasmon needs ε₁ near −3.5 and a small ε₂."]}, "run_times": {"this_property": ["r²SCAN single point with independent-particle optics (19 atoms, 5×5×5 k-mesh, 439 bands, k·p interpolation between the k-points): 3.2 min on 4 vCPUs (Intel Xeon)."]}}